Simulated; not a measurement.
{"formula": "WSe2", "space_group": "P6_3/mmc", "property": "point defect", "of": {"defect": "interstitial Mg"}, "method": {"name": "HSE06 supercell at one k-point, with the atoms relaxed from where r²SCAN+rVV10 left them after a search in PBEsol, and corrected for its size, with r²SCAN+rVV10's changes of energy in a larger supercell of 114 atoms", "program": "VASP 6.6.1, with our DFT code for the band gap and the permittivities, and pydefect 0.10.1 for the correction", "known_error": "This sort of defect wasn't checked systematically, but donors' levels deeper than 0.1 eV were 0.3 eV from measured ones on average, and anion vacancies' 0.5 eV; those tests had no larger supercell and no relaxation in the hybrid. This method failed a later check on impurities of many sorts, though it would have passed without the cases in Ge. It missed 11 of 52 measured levels, and we allowed at most a fifth. With each missed one put at a band edge, it was off by 17% of the gap on average, and a guess of mid-gap by 24%. That leaves out 54 more, which it hadn't settled or hadn't been run for. Of the 33 in hosts other than Ge it missed 2, and was off by 9%, against that guess's 24%."}, "notes": ["Charges from +2 to 0 were calculated, in a supercell of 54 atoms whose images lie 9.9 Å apart. There, at one mean-value k-point, away from Γ, VASP relaxed nine defect structures with PBEsol, and then, with r²SCAN+rVV10, the best at each charge that the defect held. A relaxation stops, often at its first step in the second functional, once it is predicted to gain under 4 meV more in the first or 8 meV in the second, and that gain is counted. One that runs out of steps may have up to 50 meV left. The size correction (after Kumagai and Oba) uses a static permittivity of 6.4 to 14.6 by axis.", "Only its likeliest places were calculated, so a lower one may have been missed. Only the nearest neighbours are listed, so longer bonds may be left out.", "The remaining notes are on the crystal's structure and ground state.", "The gap in r²SCAN+rVV10 is typically 20 to 30% too narrow, by our tests."], "caution": "Some of these results are doubtful; see the notes after them.", "structure": {"cell": {"a": 3.3, "c": 13.149}, "sites": [["W", "2c", "1/3", "2/3", 0.25], ["Se", "4f", "1/3", "2/3", 0.6233]], "relaxed_in": "r²SCAN+rVV10", "starting_structure": "a measured one from the Crystallography Open Database"}, "values": {"host_band_gap_eV": 1.52, "stable_charges": [2, 1, 0], "further_charges_may_be_stable": true, "transition_levels": [{"charges": "+2/+1", "above_valence_band_eV": null, "below_conduction_band_eV": null}, {"charges": "+1/0", "above_valence_band_eV": null, "below_conduction_band_eV": null}]}, "ground_state": {"method": "r²SCAN+rVV10", "program": "our DFT code", "energy_above_hull_meV_per_atom": 0, "magnetic_order": "none"}, "notes_on_the_results": {"notes": ["VASP then relaxed the perfect cell and three of the defect's structures in HSE06, on the same lattice but without dispersion forces. The perfect cell's atoms moved by up to 0.02 Å, which gained 0.13 eV, and the defect's structures were given the same moves beforehand. The valence-band top is the perfect cell's highest level, moved by r²SCAN's step from its k-point to the true top. The gap of 1.52 eV is HSE06's by our DFT code on r²SCAN's structure, plus the 0.02 eV by which relaxing widened it at the cell's k-point. These values leave out spin–orbit coupling, which narrows the ground state's gap by 0.08 eV.", "A carrier is widely spread in the hybrid. In so small a cell its exchange with itself and the size correction then make its level too deep, so that isn't settled.", "With r²SCAN+rVV10, VASP also relaxed the states that are stable or nearly so in a larger supercell, of 114 atoms whose images lie 14.4 Å apart, and corrected them likewise. That changed their energies by +0.22 eV at +2, +0.02 eV at +1 and −0.11 eV at 0. HSE06 wasn't run in that cell, and its energies at those charges are given the same changes. A still larger cell might move a level by up to as much again, either way.", "As the Fermi level rises through the gap, the defect's charge goes from +2 to +1, then 0. (+2/+1) isn't settled, and came out 1.11 eV above the valence-band top and 0.41 eV below the conduction-band bottom. (+1/0) isn't settled, and came out 1.33 eV above the valence-band top and 0.19 eV below the conduction-band bottom. No negative state was found to be stable in the gap.", "Counting from the valence-band top, the study from r²SCAN+rVV10's energies, in HSE06's gap of 1.50 eV on r²SCAN's structure, has (+2/+1) at 1.19 eV; (+1/0) at 1.41 eV. Not all of that study's levels are settled.", "At a charge of +2, it has 6 Se at 2.60 Å. At a charge of +1, with one unpaired electron, it has 6 Se at 2.60 Å. At a charge of 0, it has 6 Se at 2.60 Å.", "The defect's own relaxation in HSE06 gained 0.01 eV at +2, 0.00 eV at +1 and 0.01 eV at 0. At a charge of 0 a carrier has a wide orbital, which in so small a cell gains up to 0.12 eV too much by exchange with itself, so it may be bound that much less.", "The following capture's numbers are only for information, and aren't settled, since its level isn't. At a charge of +1 the defect can capture a hole from the valence-band top, which frees 1.11 eV. The atoms then move, by 1.3 amu^½ Å in mass-weighted distance, and give 0.02 eV to phonons, so the emission peaks at 1.09 eV. They relax too little within the cell for the phonons' energy to be told from noise, but by a classical estimate the band is 0.07 eV wide at half its height at 300 K. As it came, that energy is 20 meV, for a Huang–Rhys factor of 0.9, which is only for information. The two states' parabolas cross 15.7 eV up, which is the classical barrier to capture without light. Any error in HSE06's gap passes into these energies.", "No run was made at a negative charge, since the search stops where PBEsol shows no level of the defect's own for more electrons, so such a state isn't ruled out.", "The functionals r²SCAN+rVV10, HSE06 and DD-RSH-CAM agree that this defect can turn positive (a donor level), and that it is stable at a charge of +2, +1 and 0. A level counts here however deep it is, and needn't dope the crystal. Further charges may be stable in each. No level has a value in two of them. These results aren't independent: each hybrid starts from r²SCAN+rVV10's structures and spins and tries no other charge, and r²SCAN+rVV10 takes HSE06's band edges.", "Across a series of dopants between the atoms in this crystal, r²SCAN+rVV10, HSE06 and DD-RSH-CAM mostly agree on the trend of the levels that all three give as values. Among 8 dopants, 18 pairs of those levels have the same charges and lie at least 5% of the gap apart in some functional, and all three put 17 of these pairs in the same order. That leaves out any level that one of them doesn't settle, on which they may agree less. On whether a dopant can turn positive, negative, both or neither anywhere in the gap, they agree for 10 of the 11 whose stable charges all three give."]}, "run_times": {"this_property": ["Our DFT code, r²SCAN single point, 2 runs (6 atoms): 4 s (363 k-points) and 6 s (98 k-points) on 4 vCPUs.", "Our DFT code, r²SCAN single point with band energies, 3 runs (6 atoms): from 4 s (98 k-points, bands at 27 k-points) to 15 s (243 k-points, bands at 4 k-points) on 4 vCPUs, summing to 28 s.", "Our DFT code, HSE06 single point with band energies (6 atoms, 128 k-points, bands at 3 k-points): 21 s on 16 vCPUs (AMD EPYC).", "Our DFT code, r²SCAN DFPT Γ-point phonons, permittivity and Born charges with their ground state (6 atoms, 128 k-points, further k-points of its own for the field's response): 44 s on 4 vCPUs (AMD EPYC 9R45).", "pydefect, finite-size charge corrections, 13 runs: 2 to 3 s each on 4 vCPUs, summing to 30 s.", "Its runs, timed or not, include those on the perfect crystal, and the semilocal search for the defect's structures."]}}